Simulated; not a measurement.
{"material": "amorphous SiO₂/largely crystalline HfO₂ with an oxide layer of 50% Ce and 50% Po", "family": "dipole layers between amorphous silica and largely crystalline hafnia", "design": {"dopant": "Ce", "codopant": "Po", "share": 50}, "added_cations_1e14_per_cm2": {"Ce": 3.63, "Po": 3.63}, "method": "Learned potentials made this structure. NEP89 quenched the two films, and PET-MAD relaxed them, and then, with every mass set to 25 u, melted the middle of the stack at 5000 K, held it at 3200 K for 4.5 ps, cooled it to 1400 K in 9 ps and then to 100 K, and relaxed it. r²SCAN at 500 eV (PAW, Γ point, dipole correction) then relaxed it for up to 12 steps, towards 0.12 eV/Å. Atoms tagged 0 stayed where the potentials put them, and those tagged 2 moved as one body. The undoped stacks' and crystalline oxides' values were calculated beforehand in the DFT code, with the same PAW files. A threshold shift is the vacuum step of a blank, which is the same stack with a layer of HfO₂, less this stack's.", "check_against_measurements": "This method missed its check: for six elements, differences between mean shifts were 0.32 V off, where 0.25 was allowed and predicting no change gives 0.44. That supports a large change's direction, and not its size. The other quantities are unchecked. No measured shift was compared for Ce. No measured shift was compared for Po.", "limits": "There is no silicon channel, gate metal or fixed charge, and the layer was put at the interface by hand. The potentials have no explicit long-range electrostatics. PET-MAD's energies favour large dipoles more than r²SCAN's do, so it probably exaggerates differences between layers. The slab's free faces can set its gap. The melt's height is fixed by an assumed volume for each oxide, which the added thickness mostly repeats.", "note": "This is one small glass. Its step scatters from glass to glass by 0.6 to 1.2 V, depending on the layer, so only the mean of many is a prediction. A state's shares are as the DFT code divides it among the atoms, and another division would give other shares.", "zero_of_the_shifts": "The blank only adds HfO₂ to HfO₂, which should shift nothing, yet its vacuum step lies 0.26 ± 0.05 V from that of the stack with no layer, for an unknown cause. So the zero of these shifts is unsure by about that much, and those from the blank were mostly more negative than the measured ones.", "threshold_shift_of_all_cells_V": {"mean": -0.741, "standard_error": 0.06, "cells": 122, "mean_from_the_stack_with_no_layer": -0.474}, "r2SCAN": {"vacuum_step_hafnia_less_silica_eV": -0.77, "slab_gap_eV": 1.588, "highest_filled_state_shares": {"Si": 0.0, "O": 0.95, "Hf": 0.05, "Po": 0.0, "Ce": 0.0}, "lowest_empty_state_shares": {"Si": 0.0, "O": 0.04, "Hf": 0.0, "Po": 0.0, "Ce": 0.96}, "threshold_shift_V": -1.071, "largest_force_left_eV_per_angstrom": 0.111, "dopants": {"Ce": {"effective_coordination_number": 4.54, "oxygen_bond_angstrom": 2.208, "share_of_its_oxygens_on_Si": 0.13, "share_of_its_oxygens_on_Hf": 0.53}, "Po": {"effective_coordination_number": 3.76, "oxygen_bond_angstrom": 2.082, "share_of_its_oxygens_on_Si": 0.44, "share_of_its_oxygens_on_Hf": 0.33}}, "Si_O_Si_bridges": 42, "oxygens_on_one_Si": 12, "O_O_bonds": 0}, "structure_from_the_learned_potentials": {"cell_angstrom": [10.5, 10.5, 30.0], "elements": "Si O O O O Si Si O O O Si O Si O O Si Si O Si Si O O O O O O O Si O O Si O O O O O O O Si O Si Si O O Si O Si O O O O Si O O O O Si O O O Si O O Si O O Si O O Si Si Si O O O O Hf O O Hf Hf O O O O O Hf O O O O O Hf O O O Hf O O O O O O Hf O O Hf Hf Hf O O O O O Hf O O Hf Hf Hf O O Hf O O Hf O O O O Hf Hf O O Hf O Hf O Hf Hf O Hf Hf O Po O O Po O O O O Ce Po O O O O O O O O Ce O Ce Ce Po O", "tags": "111110100100100011010101010011010011110010011010100100100001111001011011112111211211121112121122212211112122121221111112222221212122112222122222111111111111111111111111", "positions_angstrom": [[6.772, 3.91, 12.216], [1.916, 8.031, 19.25], [2.324, 8.406, 11.644], [8.661, 8.807, 9.975], [7.639, 5.202, 12.773], [1.683, 9.349, 6.117], [9.044, 7.251, 9.642], [3.358, 4.165, 8.713], [4.925, 0.256, 5.874], [7.73, 3.818, 16.924], [9.61, 0.079, 6.301], [5.833, 0.377, 8.341], [2.227, 3.127, 13.58], [0.012, 7.313, 8.993], [5.95, 8.423, 5.545], [5.747, 9.278, 8.611], [8.731, 2.386, 10.153], [1.465, 3.137, 12.11], [7.364, 8.308, 6.389], [3.666, 1.478, 11.633], [2.105, 6.207, 7.96], [10.261, 4.904, 12.366], [8.967, 1.576, 6.123], [7.683, 3.027, 11.187], [4.511, 8.769, 7.666], [5.548, 8.725, 10.106], [7.072, 8.589, 7.972], [4.584, 9.181, 6.072], [9.042, 0.888, 10.659], [4.673, 9.215, 12.866], [1.116, 0.447, 8.422], [3.601, 2.376, 13.011], [8.209, 4.13, 6.813], [3.106, 8.949, 5.394], [10.079, 7.24, 16.286], [4.482, 6.742, 12.234], [6.016, 0.363, 14.119], [9.448, 6.959, 13.686], [8.014, 2.541, 7.045], [8.266, 6.064, 8.714], [9.062, 7.73, 15.074], [0.682, 6.831, 7.588], [0.907, 7.991, 6.51], [10.353, 9.619, 11.909], [5.929, 10.305, 12.613], [1.533, 2.036, 8.407], [8.834, 9.886, 11.18], [8.243, 2.182, 8.617], [1.527, 5.138, 10.366], [2.145, 10.183, 7.429], [6.48, 2.259, 6.637], [1.448, 9.766, 11.354], [10.131, 0.107, 7.859], [10.202, 5.732, 6.932], [7.451, 9.857, 12.096], [7.892, 6.78, 6.22], [8.597, 5.654, 7.164], [3.987, 2.076, 7.447], [8.492, 9.428, 5.982], [8.9, 6.646, 11.103], [0.579, 4.121, 11.223], [3.87, 6.484, 9.703], [10.078, 3.316, 10.222], [5.31, 1.259, 7.078], [0.48, 10.253, 5.423], [3.486, 2.06, 10.133], [3.064, 2.584, 8.645], [1.239, 10.151, 9.808], [5.664, 2.534, 18.467], [2.675, 5.5, 9.28], [3.584, 8.025, 12.614], [9.05, 5.93, 12.534], [0.18, 0.356, 20.941], [8.441, 1.606, 15.51], [2.013, 9.415, 22.793], [2.426, 0.438, 11.885], [6.028, 7.447, 16.918], [7.099, 7.994, 20.436], [9.012, 9.415, 22.791], [7.623, 9.595, 19.203], [2.262, 6.602, 20.558], [3.763, 9.088, 24.605], [2.222, 5.184, 19.007], [5.538, 10.344, 19.149], [2.189, 0.035, 18.834], [2.009, 1.442, 22.591], [8.838, 5.641, 16.986], [7.278, 5.464, 20.772], [7.162, 6.052, 18.087], [5.512, 4.163, 22.791], [9.58, 5.914, 18.836], [9.013, 4.167, 22.794], [5.457, 6.652, 20.362], [0.31, 2.905, 20.822], [3.762, 1.396, 24.545], [0.261, 6.648, 24.556], [3.764, 0.028, 23.075], [7.252, 8.889, 17.447], [7.263, 6.647, 24.551], [2.014, 4.166, 22.79], [3.7, 0.261, 20.946], [9.425, 8.539, 19.441], [7.355, 0.307, 20.95], [5.52, 1.461, 20.363], [0.265, 3.837, 24.604], [9.025, 3.311, 19.106], [5.512, 7.942, 24.181], [0.261, 0.03, 23.076], [0.359, 4.292, 19.31], [7.261, 3.837, 24.606], [9.108, 9.295, 14.841], [0.262, 9.09, 24.604], [9.01, 1.443, 22.594], [0.328, 5.756, 20.933], [6.984, 4.043, 18.944], [3.831, 5.484, 21.056], [5.128, 4.963, 19.054], [9.014, 1.763, 20.541], [8.843, 6.89, 20.451], [9.012, 7.943, 24.182], [9.014, 6.694, 22.597], [3.764, 6.646, 24.553], [5.512, 2.691, 24.181], [5.51, 1.442, 22.595], [0.262, 1.396, 24.547], [1.811, 1.424, 20.353], [7.26, 9.088, 24.605], [10.422, 4.312, 17.057], [5.51, 6.69, 22.598], [4.403, 1.444, 16.014], [9.012, 2.691, 24.18], [2.011, 7.944, 24.185], [6.379, 3.132, 13.56], [7.104, 2.758, 20.572], [0.263, 5.282, 23.082], [5.513, 9.413, 22.789], [3.763, 5.28, 23.08], [7.263, 1.395, 24.552], [3.75, 9.305, 19.414], [7.263, 5.278, 23.079], [2.011, 6.694, 22.6], [2.013, 2.691, 24.177], [7.264, 0.029, 23.078], [3.762, 3.837, 24.605], [2.587, 6.289, 15.541], [2.585, 4.6, 14.185], [2.264, 8.504, 16.61], [3.643, 3.645, 18.372], [3.012, 7.658, 14.088], [1.672, 9.896, 14.212], [1.466, 2.641, 18.616], [8.878, 0.725, 18.752], [9.642, 2.259, 17.086], [5.644, 6.51, 10.617], [5.18, 0.847, 11.609], [4.974, 8.79, 15.874], [1.344, 2.254, 14.621], [4.423, 6.015, 16.215], [5.566, 4.498, 11.299], [3.663, 2.635, 20.135], [0.297, 0.389, 16.418], [3.869, 7.982, 20.901], [0.667, 9.06, 17.816], [4.924, 7.712, 18.636], [6.308, 2.116, 15.406], [3.634, 10.079, 15.228], [10.475, 0.429, 14.375], [7.71, 6.913, 15.604]]}, "structure_after_r2SCAN": {"cell_angstrom": [10.5, 10.5, 30.0], "elements": "Si O O O O Si Si O O O Si O Si O O Si Si O Si Si O O O O O O O Si O O Si O O O O O O O Si O Si Si O O Si O Si O O O O Si O O O O Si O O O Si O O Si O O Si O O Si Si Si O O O O Hf O O Hf Hf O O O O O Hf O O O O O Hf O O O Hf O O O O O O Hf O O Hf Hf Hf O O O O O Hf O O Hf Hf Hf O O Hf O O Hf O O O O Hf Hf O O Hf O Hf O Hf Hf O Hf Hf O Po O O Po O O O O Ce Po O O O O O O O O Ce O Ce Ce Po O", "tags": "111110100100100011010101010011010011110010011010100100100001111001011011112111211211121112121122212211112122121221111112222221212122112222122222111111111111111111111111", "positions_angstrom": [[6.797, 3.947, 12.194], [2.168, 8.046, 19.234], [2.399, 8.431, 11.639], [8.67, 8.816, 9.967], [7.625, 5.275, 12.737], [1.683, 9.349, 6.117], [9.046, 7.259, 9.631], [3.358, 4.165, 8.713], [4.925, 0.256, 5.874], [7.988, 3.8, 16.877], [9.61, 0.079, 6.301], [5.833, 0.377, 8.341], [2.277, 3.148, 13.599], [0.012, 7.313, 8.993], [5.95, 8.423, 5.545], [5.747, 9.278, 8.611], [8.754, 2.386, 10.145], [1.535, 3.175, 12.114], [7.364, 8.308, 6.389], [3.691, 1.488, 11.633], [2.105, 6.207, 7.96], [10.211, 4.821, 12.331], [8.967, 1.576, 6.123], [7.724, 3.097, 11.149], [4.511, 8.769, 7.666], [5.559, 8.718, 10.1], [7.072, 8.589, 7.972], [4.584, 9.181, 6.072], [9.034, 0.892, 10.68], [4.686, 9.288, 12.946], [1.116, 0.447, 8.422], [3.63, 2.352, 13.03], [8.209, 4.13, 6.813], [3.106, 8.949, 5.394], [10.254, 7.244, 16.218], [4.644, 6.854, 12.245], [6.15, 0.398, 14.118], [9.578, 6.93, 13.634], [8.014, 2.541, 7.045], [8.266, 6.064, 8.714], [9.218, 7.715, 15.022], [0.682, 6.831, 7.588], [0.907, 7.991, 6.51], [10.392, 9.615, 11.889], [5.97, 10.33, 12.628], [1.533, 2.036, 8.407], [8.856, 9.88, 11.18], [8.243, 2.182, 8.617], [1.503, 5.14, 10.345], [2.145, 10.183, 7.429], [6.48, 2.259, 6.637], [1.489, 9.762, 11.335], [10.131, 0.107, 7.859], [10.202, 5.732, 6.932], [7.467, 9.827, 12.087], [7.892, 6.78, 6.22], [8.597, 5.654, 7.164], [3.987, 2.076, 7.447], [8.492, 9.428, 5.982], [8.928, 6.658, 11.092], [0.602, 4.092, 11.209], [3.846, 6.474, 9.766], [10.14, 3.249, 10.202], [5.31, 1.259, 7.078], [0.48, 10.253, 5.423], [3.52, 2.066, 10.127], [3.064, 2.584, 8.645], [1.249, 10.128, 9.79], [5.968, 2.513, 18.413], [2.675, 5.5, 9.28], [3.645, 8.064, 12.64], [9.075, 5.924, 12.506], [0.486, 0.302, 20.823], [8.717, 1.647, 15.396], [2.305, 9.377, 22.714], [2.423, 0.474, 11.844], [6.217, 7.434, 16.842], [7.376, 7.956, 20.351], [9.303, 9.377, 22.712], [7.872, 9.55, 19.115], [2.542, 6.569, 20.487], [4.055, 9.051, 24.527], [2.483, 5.167, 18.902], [5.812, 10.308, 19.096], [2.501, 0.03, 18.709], [2.3, 1.405, 22.512], [9.05, 5.632, 16.929], [7.561, 5.429, 20.699], [7.385, 6.053, 18.022], [5.804, 4.126, 22.713], [9.776, 5.824, 18.79], [9.305, 4.129, 22.716], [5.735, 6.618, 20.296], [0.594, 2.876, 20.755], [4.054, 1.358, 24.467], [0.553, 6.61, 24.477], [4.056, -0.01, 22.996], [7.479, 8.867, 17.35], [7.554, 6.609, 24.472], [2.305, 4.129, 22.711], [3.971, 0.233, 20.865], [9.681, 8.474, 19.347], [7.648, 0.267, 20.859], [5.811, 1.428, 20.305], [0.557, 3.799, 24.526], [9.315, 3.224, 19.018], [5.804, 7.905, 24.103], [0.553, -0.008, 22.997], [0.626, 4.259, 19.248], [7.553, 3.799, 24.528], [9.244, 9.275, 14.757], [0.553, 9.053, 24.526], [9.302, 1.405, 22.516], [0.611, 5.726, 20.845], [7.282, 4.009, 18.91], [4.103, 5.445, 20.969], [5.41, 4.926, 18.996], [9.307, 1.694, 20.452], [9.11, 6.845, 20.397], [9.303, 7.905, 24.103], [9.305, 6.656, 22.518], [4.055, 6.609, 24.475], [5.803, 2.654, 24.102], [5.802, 1.404, 22.516], [0.554, 1.359, 24.469], [2.103, 1.404, 20.275], [7.552, 9.05, 24.527], [10.676, 4.333, 16.975], [5.802, 6.652, 22.519], [4.607, 1.528, 16.036], [9.304, 2.654, 24.102], [2.303, 7.906, 24.106], [6.47, 3.142, 13.534], [7.398, 2.723, 20.526], [0.554, 5.244, 23.003], [5.805, 9.376, 22.71], [4.055, 5.243, 23.001], [7.555, 1.358, 24.473], [4.016, 9.268, 19.37], [7.555, 5.241, 23.001], [2.303, 6.656, 22.522], [2.304, 2.654, 24.098], [7.555, -0.008, 22.999], [4.054, 3.8, 24.526], [2.748, 6.306, 15.576], [2.668, 4.587, 14.239], [2.438, 8.446, 16.574], [3.943, 3.634, 18.336], [3.053, 7.587, 14.06], [1.859, 9.914, 14.168], [1.71, 2.602, 18.531], [9.173, 0.644, 18.654], [9.955, 2.276, 16.979], [5.639, 6.509, 10.59], [5.21, 0.856, 11.616], [5.106, 8.827, 15.896], [1.346, 2.276, 14.609], [4.614, 6.028, 16.148], [5.572, 4.517, 11.294], [3.945, 2.62, 20.082], [0.512, 0.319, 16.358], [4.153, 7.948, 20.846], [0.876, 9.093, 17.852], [5.166, 7.674, 18.58], [6.526, 2.116, 15.407], [3.734, 10.134, 15.297], [10.618, 0.382, 14.34], [7.875, 6.881, 15.537]]}, "run_times": ["melt and quench of 2 cells with the learned potential PET-MAD, 64 runs (168 atoms): 2,161 to 6,933 s each on 4 vCPUs (AMD EPYC, Intel Xeon).", "r²SCAN relaxation, 127 runs (168 atoms): 713 to 6,654 s each on 16 vCPUs (AMD EPYC, Intel Xeon).", "HSE06 single point, 4 runs (168 atoms): 959 to 1,657 s each on 16 vCPUs (AMD EPYC, Intel Xeon).", "r²SCAN relaxation, with no result as it passed its time limit: 21,604 s on 16 vCPUs (Intel Xeon)."]}